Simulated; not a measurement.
{"formula": "C7H8N2OS", "space_group": "P2_1/c", "property": "relaxed structure and formation energy", "method": {"name": "r²SCAN+rVV10", "program": "dft", "known_error": "On molecular and organic crystals with hydrogen in our tests, none with a Hubbard U, it put 14 formation energies 0.1 eV per atom below their measured enthalpies, and made volumes 5% too small, on average. Its competing phases and elements may have used any of our builds. Put on one zero, their energies agreed within 0.13 meV per atom in nine of ten, but about one magnetic run in fifty ended in another state."}, "notes": ["A learned potential took the relaxation's first steps, and DFT finished it. No distortion of lower symmetry was looked for, except any that an order of spins or orbitals brings, so the crystal may be unstable against one.", "The hull is built from a list of measured and predicted phases of these elements, in the same method. Most of those were relaxed by a learned potential and then loosely by DFT, which in a few left the potential's cell as it was.", "The formation energy leaves out zero-point energy, which matters with so much hydrogen.", "The cohesive energy is relative to free atoms, and not to free molecules.", "An organic compound can lie far above the hull and still keep, since its bonds change only over high barriers.", "The groups are judged by their atoms' distances, and leave out bonds to metals.", "A label such as C1 counts that element's sites, in the structure's order.", "The formation energy is relative to graphite, H₂ molecules, O₂ molecules, N₂ molecules and orthorhombic S₈.", "Our list of phases has no other structure of this formula, so none was compared.", "In a crystal of molecules, the gap in r²SCAN+rVV10 was typically 35 to 45% narrower than by G₀W₀ in our tests."], "values": {"formation_energy_eV_per_atom": -0.12, "energy_above_hull_meV_per_atom": 225, "cohesive_energy_eV_per_atom": 4.76, "band_gap_eV": 2.61, "gap_is_direct": true, "least_direct_gap_eV": 2.61, "density_g_per_cm3": 1.5, "volume_Å3_per_atom": 9.79, "magnetic_order": "none", "covalent_groups_of_non_metals_per_formula_unit": {"C7H8N2OS": 1}, "dimensions_of_bonding": 0, "is_polar": false, "nearest_neighbours_Å": {"C–H": 1.08, "C–O": 1.22, "C–N": 1.32, "C–S": 1.77}, "neighbours": {"C1": "3 H (2 at 1.09 and 1 at 1.10 Å) and 1 C at 1.49 Å", "C2 and C5": "1 N at 1.34 Å and 2 C at 1.39 to 1.49 Å", "C3 and C4": "1 H at 1.08 to 1.09 Å, 1 N at 1.32 to 1.33 Å and 1 C at 1.39 to 1.40 Å (N–C–C 122°)", "C6": "3 H at 1.09 Å and 1 S at 1.80 Å", "C7": "1 O at 1.22 Å, 1 C at 1.49 Å (O–C–C 122°) and 1 S at 1.77 Å", "H1, H2, H3, H4, H5, H6, H7 and H8": "1 C at 1.08 to 1.10 Å", "O": "1 C at 1.22 Å", "N1 and N2": "2 C at 1.32 to 1.34 Å (117° apart)", "S": "2 C at 1.77 and 1.80 Å (98° apart)"}, "lowest_mixture_of_other_formulas": [{"formula": "(NH4)2S", "space_group": "Fm-3m", "share_of_atoms": 0.434, "formation_energy_eV_per_atom": -0.377, "structure_is_from": "OQMD"}, {"formula": "C", "share_of_atoms": 0.368}, {"formula": "(NH4)2SO4", "space_group": "Pna2_1", "share_of_atoms": 0.197, "formation_energy_eV_per_atom": -0.92, "structure_is_from": "the Materials Project"}], "energy_above_that_mixture_meV_per_atom": 225}, "structure": {"cell": {"a": 3.876, "b": 13.7, "c": 14.224, "beta": 99.96}, "sites": [["C", "4e", 0.0501, 0.0647, 0.2223], ["C", "4e", 0.1366, 0.5287, 0.6783], ["C", "4e", 0.1609, 0.6948, 0.6793], ["C", "4e", 0.2792, 0.5286, 0.594], ["C", "4e", 0.2983, 0.6939, 0.5952], ["C", "4e", 0.3662, 0.1016, 0.579], ["C", "4e", 0.3856, 0.7131, 0.0509], ["H", "4e", 0.0739, 0.6155, 0.3327], ["H", "4e", 0.1193, 0.5522, 0.2253], ["H", "4e", 0.115, 0.7366, 0.2132], ["H", "4e", 0.1863, 0.0737, 0.5175], ["H", "4e", 0.243, 0.1012, 0.6423], ["H", "4e", 0.2893, 0.0996, 0.2597], ["H", "4e", 0.3301, 0.0397, 0.0602], ["H", "4e", 0.3957, 0.558, 0.9089], ["O", "4e", 0.3596, 0.6341, 0.0884], ["N", "4e", 0.0769, 0.6128, 0.7204], ["N", "4e", 0.3563, 0.6103, 0.5524], ["S", "4e", 0.4639, 0.2274, 0.5586]], "relaxed_in": "r²SCAN+rVV10", "before_relaxation": {"source": "a measured one from the Crystallography Open Database", "space_group": "P2_1/c", "cell": {"a": 3.993, "b": 13.808, "c": 14.418, "beta": 98.95}, "sites": [["C", "4e", 0.0457, 0.0648, 0.2227], ["C", "4e", 0.1352, 0.5281, 0.6785], ["C", "4e", 0.1658, 0.6932, 0.6794], ["C", "4e", 0.2764, 0.5272, 0.5949], ["C", "4e", 0.3034, 0.6914, 0.5961], ["C", "4e", 0.3579, 0.1059, 0.5772], ["C", "4e", 0.3945, 0.716, 0.052], ["H", "4e", 0.038, 0.6116, 0.3266], ["H", "4e", 0.1309, 0.5524, 0.2386], ["H", "4e", 0.1325, 0.7461, 0.2077], ["H", "4e", 0.208, 0.0796, 0.5227], ["H", "4e", 0.2452, 0.1018, 0.6328], ["H", "4e", 0.2473, 0.091, 0.2621], ["H", "4e", 0.3149, 0.0334, 0.0671], ["H", "4e", 0.4313, 0.5683, 0.9121], ["O", "4e", 0.3671, 0.6376, 0.0889], ["N", "4e", 0.0793, 0.612, 0.7205], ["N", "4e", 0.3579, 0.6083, 0.5534], ["S", "4e", 0.4532, 0.2307, 0.5555]]}}, "measured": ["Measured at 105 K: a = 3.993 Å, b = 13.808 Å, c = 14.418 Å and β = 98.95° (Aubert et al., Acta Crystallographica E, 2007; COD 2215771). The relaxed volume is 5.3% smaller. In the measured cell, the relaxed fractional coordinates put every atom but H within 0.08 Å of its measured place, and every H within 0.22 Å. A measured place of H is often rough, above all where it was found with X-rays, which hardly see H and put it too near the atom that it is bonded to."], "notes_on_the_results": {"notes": ["Its volume ends 5% smaller than in the measured structure from which it began. The calculation leaves out thermal and zero-point expansion.", "The strongest bonds, judged by their lengths, form separate C₇H₈ON₂S groups, and the shortest contact between those is H–H at 2.36 Å. Between atoms other than H it is C–O at 3.23 Å.", "No moments survive from a start with parallel spins.", "The band gap is direct, at Γ."]}, "run_times": {"relaxation_and_ground_state": ["The learned potential PET-MAD, first guess at the structure, which DFT may not use (76 atoms): 44 s on 4 vCPUs (AMD EPYC).", "r²SCAN+rVV10 single point (76 atoms, 12 k-points, spin-polarised): 22 s on 16 vCPUs (Intel Xeon).", "r²SCAN+rVV10 relaxation, 3 runs (76 atoms): from 16 s (12 k-points, 2 steps) to 88 s (12 k-points, 16 steps) on 16 vCPUs (Intel Xeon), summing to 2.4 min.", "r²SCAN+rVV10 single point with band energies, 2 runs (76 atoms, 12 k-points): 22 s (bands at 19 k-points) and 46 s (bands at 80 k-points) on 16 vCPUs (Intel Xeon).", "Together these used 65 vCPU-minutes."]}}